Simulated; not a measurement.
{"formula": "YRhIn4Ga", "space_group": "P4/mmm", "property": "Bader charges", "method": {"name": "r²SCAN, with Bader's analysis of the density", "program": "our DFT code", "known_error": "In our tests on over 100 crystals, our DFT code's and VASP's mean charges of an element differed by 0.01 e in the median, and by about 0.3 e at most, in perchlorates, where our DFT code's match a calculation with all the electrons."}, "notes": ["A Bader charge is not an oxidation state: in a salt it's usually smaller, and in an alloy it also counts how the atoms share the space.", "Our own script averages the atoms' charges, and gives any maximum of the density on a bond between two like atoms of a non-metal or metalloid to those atoms.", "Electrons between the atoms, as in an electride, count as an atom's unless the density has a maximum there."], "values": {"mean_charges_e": {"Y": 1.49, "Rh": -1.0, "In": 0.04, "Ga": -0.64}, "mean_basin_volumes_Å3": {"Y": 16.5, "Rh": 21.1, "In": 23.0, "Ga": 23.8}}, "structure": {"cell": {"a": 4.554, "c": 7.4}, "sites": [["Y", "1a", 0, 0, 0], ["Rh", "1b", 0, 0, 0.5], ["In", "4i", 0, 0.5, 0.2975], ["Ga", "1c", 0.5, 0.5, 0]], "relaxed_in": "r²SCAN", "starting_structure": "a calculated one from the Open Quantum Materials Database"}, "ground_state": {"method": "r²SCAN", "program": "our DFT code", "energy_above_hull_meV_per_atom": 45, "magnetic_order": "none"}, "run_times": {"this_property": ["Our DFT code, r²SCAN single point with Bader charges (7 atoms, 576 k-points): 23 s on 4 vCPUs (AMD EPYC)."]}}